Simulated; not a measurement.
{"formula": "SrLaPS", "space_group": "R3m", "property": "electric field gradients and quadrupole couplings", "method": {"name": "r²SCAN+rVV10", "program": "dft", "known_error": "In our tests on 74 crystals, 83 quadrupole couplings of various elements lay typically 10% from the measured ones, and within 25% four times in five, though small ones can be far off."}, "notes": ["The gradients are for atoms at rest. Vzz is the tensor's principal value of largest size. A coupling is the size of eQVzz/h, for the isotope's tabulated quadrupole moment Q (Stone, IAEA, INDC(NDS)-0833, 2021).", "The remaining notes are on the crystal's structure and ground state.", "The gap in r²SCAN+rVV10 is typically 20 to 30% too narrow, by our tests."], "structure": {"cell": {"a": 4.286, "c": 20.951}, "sites": [["Sr", "3a", 0, 0, 0], ["La", "3a", 0, 0, 0.4956], ["P", "3a", 0, 0, 0.7546], ["S", "3a", 0, 0, 0.2467]], "relaxed_in": "r²SCAN+rVV10", "starting_structure": "a calculated one from the Alexandria database"}, "values": {"sites": {"Sr": {"Vzz_1e21_V_per_m2": -0.62, "asymmetry": 0.0, "isotope": "87Sr", "quadrupole_coupling_size_MHz": 4.56, "highest_NQR_line_MHz": 0.76}, "La": {"Vzz_1e21_V_per_m2": 3.16, "asymmetry": 0.0, "Vzz_axis": "along c", "isotope": "139La", "quadrupole_coupling_size_MHz": 15.7, "highest_NQR_line_MHz": 3.37}, "P": {"Vzz_1e21_V_per_m2": 1.11, "asymmetry": 0.0}, "S": {"Vzz_1e21_V_per_m2": -0.85, "asymmetry": 0.0, "isotope": "33S", "quadrupole_coupling_size_MHz": 1.42, "highest_NQR_line_MHz": 0.71}}}, "ground_state": {"method": "r²SCAN+rVV10", "program": "dft", "energy_above_hull_meV_per_atom": 67, "magnetic_order": "none"}, "run_times": {"this_property": ["r²SCAN+rVV10 single point with electric field gradients (4 atoms, 392 k-points): 10 s on 4 vCPUs (AMD EPYC)."]}}